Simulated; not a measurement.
{"formula": "La4MgZn2Al", "space_group": "R-3m", "property": "Bader charges", "method": {"name": "r²SCAN, with Bader's analysis of the density", "program": "our DFT code", "known_error": "In our tests on over 100 crystals, our DFT code's and VASP's mean charges of an element differed by 0.01 e in the median, and by about 0.3 e at most, in perchlorates, where our DFT code's match a calculation with all the electrons."}, "notes": ["Sites are numbered by element in the order of the structure's list, and are given only where an element's atoms differ by 0.05 e or more.", "A Bader charge is not an oxidation state: in a salt it's usually smaller, and in an alloy it also counts how the atoms share the space.", "Our own script averages the atoms' charges, and gives any maximum of the density on a bond between two like atoms of a non-metal or metalloid to those atoms.", "Electrons between the atoms, as in an electride, count as an atom's unless the density has a maximum there."], "structure": {"cell": {"a": 5.407, "c": 26.598}, "sites": [["La", "6c", 0, 0, 0.1289], ["La", "6c", 0, 0, 0.3791], ["Mg", "3a", 0, 0, 0], ["Zn", "6c", 0, 0, 0.2566], ["Al", "3b", 0, 0, 0.5]], "relaxed_in": "r²SCAN", "starting_structure": "a calculated one from the Alexandria database"}, "values": {"mean_charges_e": {"La": 0.99, "Mg": -0.18, "Zn": -1.18, "Al": -1.41}, "charges_of_unlike_sites_e": {"La1": 1.04, "La2": 0.93}, "mean_basin_volumes_Å3": {"La": 27.4, "Mg": 23.6, "Zn": 29.4, "Al": 32.4}}, "ground_state": {"method": "r²SCAN", "program": "our DFT code", "energy_above_hull_meV_per_atom": 44, "magnetic_order": "none"}, "run_times": {"this_property": ["Our DFT code, r²SCAN single point with Bader charges (8 atoms, 500 k-points): 26 s on 4 vCPUs (AMD EPYC)."]}}